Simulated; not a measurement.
{"formula": "K2LiGeBr5", "space_group": "Cmc2_1", "property": "band gap", "method": {"name": "HSE06, without phonons or spin–orbit coupling, but for the values that name the coupling", "program": "dft", "known_error": "In our tests on 31 oxides and halides of Zn, Cd, Ga, In, Ge, Sn or Sb, HSE06's gap was nearly always narrower than the measured one, by 0.55 eV on average."}, "notes": ["HSE06's band edges were sought on its k-mesh, at points where the ground state's bands lie at or near their edges, and where its own levels pointed to a narrower gap. So a place that symmetry doesn't fix is usually taken from those bands, and is only rough.", "Coordinates of k are in the reciprocal axes of the conventional cell."], "caution": "The crystal's structure or ground state is in some doubt; see the notes after the results.", "values": {"band_gap_eV": 3.21, "gap_type": "indirect", "valence_top_at": "near k = (0.28, 0.95, 0.02)", "conduction_bottom_at": "zone-boundary point k = (0, 1, 0)", "least_direct_gap_eV": 3.44, "least_direct_gap_at": "zone-boundary point k = (0, 1, 0)", "band_gap_with_spin_orbit_eV": 3.18}, "structure": {"cell": {"a": 4.243, "b": 18.695, "c": 13.327}, "sites": [["K", "4a", 0, 0.1027, 0], ["K", "4a", 0, 0.1266, 0.3749], ["Li", "4a", 0, 0.4408, 0.2334], ["Ge", "4a", 0, 0.2126, 0.6607], ["Br", "4a", 0, 0.0553, 0.6349], ["Br", "4a", 0, 0.2794, 0.0188], ["Br", "4a", 0, 0.3056, 0.3037], ["Br", "4a", 0, 0.3533, 0.6815], ["Br", "4a", 0, 0.5004, 0.3954]], "relaxed_in": "r²SCAN+rVV10", "starting_structure": "a calculated one from the Alexandria database"}, "ground_state": {"method": "r²SCAN+rVV10", "program": "dft", "energy_above_hull_meV_per_atom": 20, "band_gap_eV": 2.66, "magnetic_order": "none"}, "notes_on_the_results": {"notes": ["The gap with spin–orbit coupling is HSE06's, less the 0.03 eV that the coupling takes from the gap in r²SCAN on this structure.", "The remaining notes are on the crystal's structure and ground state.", "The crystal's relaxation moved far from the starting structure."]}, "run_times": {"this_property": ["HSE06 single point with band energies (18 atoms, 20 k-points, bands at 4 k-points): 29 s on 32 vCPUs (Intel Xeon).", "r²SCAN single point, 2 runs (18 atoms): 18 s (20 k-points) and 53 s (80 k-points) on 4 vCPUs (Intel Xeon).", "r²SCAN single point with band energies, 2 runs (18 atoms, 20 k-points): 11 s (bands at 49 k-points) and 17 s (bands at 21 k-points) on 16 vCPUs (Intel Xeon).", "r²SCAN single point with band energies (18 atoms, 20 k-points, bands at 17 k-points): 35 s on 4 vCPUs (Intel Xeon).", "r²SCAN+SOC single point with band energies (18 atoms, 20 k-points, with a search for the band edges over many further k-points): 52 s on 16 vCPUs (AMD EPYC).", "Together these used 44 vCPU-minutes.", "Of these, the runs added for a study of the band edges with spin–orbit coupling (methods run: r²SCAN, r²SCAN+SOC) used 28 vCPU-minutes.", "A calculation may also rest on runs that weren't added for it."]}}